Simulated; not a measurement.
{"formula": "Ba3(BO3)P", "space_group": "P6_3/mmc", "property": "point defect", "of": {"defect": "O on P's site"}, "method": {"name": "r²SCAN supercell at one k-point, searched from several starting structures in PBEsol, relaxed in VASP, given its energies by single points in our DFT code, corrected for its size, and set against HSE06's band edges", "program": "VASP 6.6.1 for the supercells' structures, with our DFT code for their energies, our DFT code for the band edges and the permittivity, and pydefect 0.10.1 for the correction", "known_error": "This sort of defect wasn't checked systematically, but donors' levels deeper than 0.1 eV were 0.4 eV from measured ones on average, and anion vacancies' 0.6 eV; formation energies were 0.5 eV off for Schottky and Frenkel pairs, nearly all in halides, and a like calculation of neutral oxygen vacancies was 0.8 eV off. All those tests but the oxygen vacancies' had VASP's energies for the supercells, and not our DFT code's. The cells weren't relaxed again in our DFT code, which would usually change the energies only slightly. A capture's relaxation and emission peak are more sensitive to that."}, "notes": ["Charges from +1 to −1 were calculated, in a supercell of 48 atoms whose images lie 9.6 Å apart. There, at one mean-value k-point, away from Γ, VASP relaxed 13 defect structures with PBEsol, and then, with r²SCAN, the best at each charge that the defect held. A relaxation stops, often at its first step in the second functional, once it is predicted to gain under 4 meV more in the first or 8 meV in the second, and that gain is counted. One that runs out of steps may have up to 50 meV left. The size correction (after Kumagai and Oba) uses a static permittivity of 14.5 to 15.4 by axis.", "O₂ is taken as no richer than at 1000 K and 1 bar, and all else is at 0 K.", "The remaining notes are on the crystal's structure and ground state.", "The gap in r²SCAN is typically 20 to 30% too narrow, by our tests."], "caution": "Some of these results are doubtful; see the notes after them.", "values": {"host_band_gap_eV": 2.27, "stable_charges": [1, 0, -1], "transition_levels": [{"charges": "+1/0", "above_valence_band_eV": 1.3, "below_conduction_band_eV": 0.97}, {"charges": "0/-1", "above_valence_band_eV": 1.96, "below_conduction_band_eV": 0.31}], "formation_energy_with_fermi_level_at_valence_band_top_eV": {"+1": 0.36, "0": 1.67, "-1": 3.62}, "formation_energy_with_fermi_level_in_mid_gap_eV": 1.5, "growth_for_these_energies": {"favours_the_defect": "most", "chemical_potentials_from_elements_at_0_K_eV": {"O": -5.22, "P": -2.93}, "in_equilibrium_with": ["solid Ba₃(BO₃)₂ from our own calculations", "solid BaB₆ from the Materials Project", "solid BaO from the Materials Project"]}, "opposite_growth": {"chemical_potentials_from_elements_at_0_K_eV": {"O": -4.57, "P": -0.73}, "in_equilibrium_with": ["solid Ba₃(BO₃)₂ from our own calculations", "solid BaB₆ from the Materials Project", "solid Ba₃P₄ from the Materials Project"], "adds_to_formation_energy_eV": 1.55}, "unpaired_electrons": {"+1": 0, "0": 1, "-1": 0}, "capture_of_a_carrier": {"charge_before": 0, "captures": "hole", "zero_phonon_line_eV": 1.3, "relaxation_energy_eV": 0.73, "mean_phonon_energy_meV": 29, "huang_rhys_factor": 25.2, "classical_barrier_to_nonradiative_capture_eV": 0.11, "emission_peak_if_radiative_eV": 0.57, "emission_width_at_300_K_eV": 0.48}}, "structure": {"cell": {"a": 5.515, "c": 13.615}, "sites": [["Ba", "2b", 0, 0, 0.25], ["Ba", "4f", "1/3", "2/3", 0.5989], ["B", "2c", "1/3", "2/3", 0.25], ["P", "2a", 0, 0, 0], ["O", "6h", 0.4785, 0.957, 0.25]], "relaxed_in": "r²SCAN", "starting_structure": "a measured one from the Crystallography Open Database"}, "ground_state": {"method": "r²SCAN", "program": "our DFT code", "energy_above_hull_meV_per_atom": 0, "magnetic_order": "none"}, "notes_on_the_results": {"notes": ["Aligned by the mean electrostatic potential, HSE06's valence-band top lies 0.34 eV below r²SCAN's, and its conduction-band bottom 0.21 eV above r²SCAN's, whose gap is 1.73 eV with the supercell's settings. Unless it is said below, a deep level stays put while those edges move, so its depth changes by that edge's shift.", "The formation energies and levels are from single points in our DFT code with r²SCAN, at the same k-point, on the structures that VASP relaxed: the perfect cell's and the defect's at charges of +1, 0 and −1. The elements' energies are our DFT code's too, as the chemical potentials are. The structures, the spins, the orbitals that decide which states count and the relaxation that follows a capture are VASP's. So are r²SCAN's own gap and band edges above.", "At a charge of +1, it has 4 Ba at 2.71 to 2.86 Å, where P had 8 Ba at 3.40 to 3.46 Å (of which 4 Ba are now 4.29 to 4.47 Å away), and lies 1.2 Å off the site. At a charge of 0, with one unpaired electron and 72% of the atoms' spin on one O and three Ba, it has 4 Ba at 2.55 to 2.84 Å, where P had 8 Ba at 3.40 to 3.46 Å (of which 4 Ba are now 4.60 to 4.85 Å away), and lies 1.8 Å off the site. At a charge of −1, it has 4 Ba at 2.44 to 3.11 Å and 1 B at 2.82 Å, where P had 8 Ba at 3.40 to 3.46 Å (of which 4 Ba are now 3.97 to 5.32 Å away), and lies 2.4 Å off the site.", "At a charge of 0 the defect can capture a hole from the valence-band top, which frees 1.30 eV. The atoms then move, by 3.9 amu^½ Å in mass-weighted distance, and give 0.73 eV to phonons, so the emission peaks at 0.57 eV. Of that relaxation, 0.27 eV is the correction for the cell's size, mostly for the ions' polarisation beyond it. The motion and its forces are only those within the cell. By the forces that set off that motion, the phonons' mean energy is 29 meV, and so the Huang–Rhys factor is 25. That makes the band 0.34 eV wide at half its height in the cold, and 0.48 eV at 300 K. The two states' parabolas cross 0.11 eV up, which is the classical barrier to capture without light. Any error in HSE06's gap passes into these energies. Stiff modes rule the phonons' mean energy, so the Huang–Rhys factor is a lower bound. In our tests in GaN, this method's emission peaks were 0.15 to 0.9 eV too low.", "At a charge of −1 it has moved so far that it is really an interstitial beside a vacancy. Only the nearest neighbours are listed, so longer bonds may be left out."]}, "run_times": {"this_property": ["Our DFT code, r²SCAN single point, 5 runs: from 7 s (16 atoms, 32 k-points) to 33 s (48 atoms, 1 k-point, spin-polarised) on 4 vCPUs, summing to 1.8 min.", "Our DFT code, HSE06 single point with band energies (16 atoms, 32 k-points, bands at 1 k-point): 40 s on 16 vCPUs (AMD EPYC).", "Our DFT code, r²SCAN single point with band energies (16 atoms, 81 k-points, bands at 4 k-points): 11 s on 4 vCPUs (AMD EPYC).", "Our DFT code, r²SCAN DFPT Γ-point phonons, permittivity and Born charges with their ground state (16 atoms, 50 k-points, further k-points of its own for the field's response): 51 s on 16 vCPUs (AMD EPYC).", "pydefect, finite-size charge corrections, 14 runs: 2 to 3 s each on 4 vCPUs, summing to 30 s.", "Its runs, timed or not, include those on the perfect crystal, and any on an element, but not those behind its hull of competing phases."]}}